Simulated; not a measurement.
{"material": "amorphous SiO₂/largely crystalline HfO₂ with an oxide layer of 50% B and 50% V", "family": "dipole layers between amorphous silica and largely crystalline hafnia", "design": {"dopant": "B", "codopant": "V", "share": 50}, "added_cations_1e14_per_cm2": {"B": 3.63, "V": 3.63}, "method": "Learned potentials made this structure. NEP89 quenched the two films, and PET-MAD relaxed them, and then, with every mass set to 25 u, melted the middle of the stack at 5000 K, held it at 3200 K for 4.5 ps, cooled it to 1400 K in 9 ps and then to 100 K, and relaxed it. r²SCAN at 500 eV (PAW, Γ point, dipole correction) then relaxed it for up to 12 steps, towards 0.12 eV/Å. Atoms tagged 0 stayed where the potentials put them, and those tagged 2 moved as one body. The undoped stacks' and crystalline oxides' values were calculated beforehand in the DFT code, with the same PAW files. A threshold shift is the vacuum step of a blank, which is the same stack with a layer of HfO₂, less this stack's.", "check_against_measurements": "This method missed its check: for six elements, differences between mean shifts were 0.32 V off, where 0.25 was allowed and predicting no change gives 0.44. That supports a large change's direction, and not its size. The other quantities are unchecked. No measured shift was compared for B. No measured shift was compared for V.", "limits": "There is no silicon channel, gate metal or fixed charge, and the layer was put at the interface by hand. The potentials have no explicit long-range electrostatics. PET-MAD's energies favour large dipoles more than r²SCAN's do, so it probably exaggerates differences between layers. The slab's free faces can set its gap. The melt's height is fixed by an assumed volume for each oxide, which the added thickness mostly repeats.", "note": "This is one small glass. Its step scatters from glass to glass by 0.6 to 1.2 V, depending on the layer, so only the mean of many is a prediction. A state's shares are as the DFT code divides it among the atoms, and another division would give other shares.", "zero_of_the_shifts": "The blank only adds HfO₂ to HfO₂, which should shift nothing, yet its vacuum step lies 0.26 ± 0.05 V from that of the stack with no layer, for an unknown cause. So the zero of these shifts is unsure by about that much, and those from the blank were mostly more negative than the measured ones. This layer's mean shift is negative from the blank and positive from the stack with no layer, so the calculation doesn't show which way it moves a threshold.", "threshold_shift_of_all_cells_V": {"mean": -0.164, "standard_error": 0.074, "cells": 119, "mean_from_the_stack_with_no_layer": 0.111}, "r2SCAN": {"vacuum_step_hafnia_less_silica_eV": -1.621, "slab_gap_eV": 2.665, "highest_filled_state_shares": {"O": 0.95, "Si": 0.0, "Hf": 0.05, "V": 0.0, "B": 0.0}, "lowest_empty_state_shares": {"O": 0.25, "Si": 0.01, "Hf": 0.02, "V": 0.72, "B": 0.01}, "threshold_shift_V": 0.326, "largest_force_left_eV_per_angstrom": 0.102, "dopants": {"B": {"effective_coordination_number": 2.99, "oxygen_bond_angstrom": 1.369, "share_of_its_oxygens_on_Si": 0.5, "share_of_its_oxygens_on_Hf": 0.33}, "V": {"effective_coordination_number": 3.78, "oxygen_bond_angstrom": 1.723, "share_of_its_oxygens_on_Si": 0.35, "share_of_its_oxygens_on_Hf": 0.41}}, "Si_O_Si_bridges": 42, "oxygens_on_one_Si": 12, "O_O_bonds": 0}, "structure_from_the_learned_potentials": {"cell_angstrom": [10.5, 10.5, 29.0], "elements": "O O Si O O O O Si O O O Si O O O Si O Si Si O O O O O O O Si O Si Si O O O Si O O Si O Si O Si O O O O Si O O Si O Si O O O O Si O O Si O O Si Si O O Si Si O Si Si O O O O Hf O O O O O O O O O Hf Hf O Hf Hf O O Hf O Hf O O O Hf O Hf Hf O O O O O O Hf Hf O O O Hf Hf O O Hf O Hf O O Hf O O O Hf O O O O Hf Hf O Hf O O O Hf O O O O Hf Hf O O O V O V O B B O O O B O O O V O B O O O O V", "tags": "100010011000011001001011001001101010111110011001111100111000010011110011221211122212221211122112112121212221221112121211222212211112221121112121111111111111111111111111", "positions_angstrom": [[6.322, 9.052, 9.786], [10.329, 9.98, 5.348], [3.38, 1.358, 6.052], [6.757, 5.049, 8.245], [0.932, 9.482, 9.729], [6.169, 8.656, 5.548], [4.841, 9.188, 7.731], [2.154, 9.237, 10.756], [3.824, 4.506, 11.903], [3.032, 5.545, 5.123], [8.821, 7.913, 5.424], [7.364, 7.682, 6.092], [7.902, 3.769, 6.276], [8.347, 7.278, 10.022], [2.875, 2.49, 10.08], [0.332, 0.782, 6.167], [10.494, 8.426, 7.457], [4.065, 2.114, 9.052], [10.331, 9.633, 8.546], [9.469, 2.91, 8.273], [6.829, 1.076, 12.461], [4.723, 3.605, 8.873], [5.883, 5.402, 10.656], [4.98, 0.814, 9.499], [10.488, 4.592, 6.568], [1.016, 7.548, 5.158], [9.948, 3.852, 9.579], [3.54, 8.05, 5.786], [9.413, 3.357, 6.712], [5.366, 5.009, 12.16], [6.268, 3.765, 12.729], [0.295, 0.471, 7.77], [10.31, 2.838, 10.788], [10.304, 8.426, 5.826], [5.598, 6.166, 13.267], [1.853, 0.997, 5.731], [0.978, 8.002, 12.992], [6.659, 10.276, 14.853], [2.698, 10.276, 13.484], [4.358, 10.092, 13.472], [0.382, 3.06, 12.293], [9.912, 2.078, 5.844], [6.963, 6.157, 5.788], [6.686, 2.937, 10.348], [0.774, 4.661, 9.038], [3.625, 4.202, 5.89], [1.872, 6.428, 7.289], [1.787, 7.865, 11.579], [7.698, 8.456, 9.156], [3.598, 9.105, 10.018], [6.083, 4.248, 9.507], [4.642, 5.47, 15.291], [3.558, 1.579, 7.658], [3.666, 2.724, 5.2], [8.56, 7.694, 14.591], [4.914, 9.693, 9.265], [2.274, 10.418, 11.887], [4.324, 0.111, 5.584], [2.386, 6.914, 5.805], [5.187, 4.408, 6.257], [7.48, 7.823, 7.691], [8.523, 7.872, 12.972], [4.714, 9.126, 6.129], [2.556, 3.998, 7.113], [9.976, 8.546, 12.638], [6.165, 2.4, 11.836], [3.278, 2.981, 11.585], [0.272, 4.676, 12.545], [6.7, 4.818, 6.634], [1.29, 4.928, 7.525], [8.933, 4.984, 10.223], [8.809, 9.65, 9.088], [6.435, 5.646, 23.812], [1.184, 8.4, 22.052], [3.154, 3.207, 18.588], [1.176, 5.672, 21.86], [10.206, 7.502, 16.644], [10.34, 2.423, 16.255], [6.485, 7.036, 19.883], [4.688, 8.402, 22.04], [4.687, 0.426, 21.855], [6.435, 0.396, 23.808], [4.82, 7.021, 17.858], [2.932, 5.647, 23.806], [9.937, 9.52, 22.349], [8.183, 1.683, 23.445], [3.182, 7.134, 20.116], [8.183, 6.932, 23.442], [1.115, 0.798, 19.674], [4.784, 2.045, 18.142], [2.878, 4.562, 20.086], [4.684, 1.684, 23.439], [4.683, 3.15, 22.05], [4.772, 0.54, 19.635], [8.135, 4.417, 18.258], [9.934, 8.084, 23.877], [2.695, 4.778, 17.117], [8.221, 0.591, 19.701], [6.432, 8.087, 23.864], [4.8, 5.899, 19.761], [4.684, 6.936, 23.434], [8.195, 9.606, 18.246], [6.432, 2.837, 23.873], [8.039, 1.924, 18.058], [1.18, 3.147, 22.049], [9.932, 5.642, 23.812], [8.19, 8.396, 22.052], [10.098, 8.743, 18.284], [9.93, 4.266, 22.342], [9.931, 2.835, 23.87], [6.437, 4.491, 20.237], [9.752, 7.112, 19.653], [8.208, 5.815, 19.692], [2.931, 4.268, 22.342], [9.95, 9.821, 20.214], [2.938, 8.086, 23.863], [0.941, 5.861, 16.246], [9.938, 0.394, 23.821], [9.821, 3.103, 18.091], [2.795, 9.528, 20.077], [2.932, 2.836, 23.869], [2.937, 9.519, 22.338], [8.19, 0.421, 21.864], [4.686, 5.672, 21.856], [0.756, 10.294, 18.031], [1.183, 1.683, 23.441], [2.939, 0.395, 23.806], [2.68, 7.06, 16.21], [2.055, 0.928, 14.448], [6.482, 9.701, 20.203], [6.494, 3.145, 18.628], [6.434, 4.268, 22.344], [8.181, 3.143, 22.049], [1.181, 6.934, 23.441], [9.853, 1.858, 19.776], [4.888, 4.543, 18.243], [8.182, 5.671, 21.86], [0.969, 5.931, 19.782], [1.307, 2.523, 18.401], [6.452, 1.728, 20.05], [1.18, 0.425, 21.86], [10.018, 0.059, 15.085], [6.441, 9.519, 22.338], [6.45, 8.534, 18.476], [10.152, 2.147, 13.395], [0.816, 6.613, 13.837], [3.037, 1.612, 19.935], [8.462, 6.654, 15.99], [9.377, 5.291, 15.812], [3.881, 6.023, 16.742], [1.96, 2.744, 12.428], [8.59, 6.196, 10.808], [2.536, 8.243, 19.642], [4.567, 2.051, 11.902], [1.466, 7.841, 18.872], [4.985, 9.768, 18.139], [0.795, 5.226, 13.662], [7.809, 7.064, 17.608], [6.888, 5.985, 15.334], [7.199, 8.805, 12.685], [6.184, 10.144, 13.37], [1.918, 8.91, 13.946], [5.772, 5.897, 14.61], [9.922, 4.603, 20.254], [8.486, 6.423, 12.171], [0.424, 5.06, 18.025], [1.239, 4.559, 14.74], [0.314, 1.404, 14.905]]}, "structure_after_r2SCAN": {"cell_angstrom": [10.5, 10.5, 29.0], "elements": "O O Si O O O O Si O O O Si O O O Si O Si Si O O O O O O O Si O Si Si O O O Si O O Si O Si O Si O O O O Si O O Si O Si O O O O Si O O Si O O Si Si O O Si Si O Si Si O O O O Hf O O O O O O O O O Hf Hf O Hf Hf O O Hf O Hf O O O Hf O Hf Hf O O O O O O Hf Hf O O O Hf Hf O O Hf O Hf O O Hf O O O Hf O O O O Hf Hf O Hf O O O Hf O O O O Hf Hf O O O V O V O B B O O O B O O O V O B O O O O V", "tags": "100010011000011001001011001001101010111110011001111100111000010011110011221211122212221211122112112121212221221112121211222212211112221121112121111111111111111111111111", "positions_angstrom": [[6.333, 9.01, 9.804], [10.329, 9.98, 5.348], [3.38, 1.358, 6.052], [6.757, 5.049, 8.245], [0.937, 9.461, 9.726], [6.169, 8.656, 5.548], [4.841, 9.188, 7.731], [2.176, 9.158, 10.713], [3.835, 4.379, 11.911], [3.032, 5.545, 5.123], [8.821, 7.913, 5.424], [7.364, 7.682, 6.092], [7.902, 3.769, 6.276], [8.348, 7.227, 10.026], [2.904, 2.422, 10.059], [0.332, 0.782, 6.167], [10.494, 8.426, 7.457], [4.103, 2.092, 9.035], [10.331, 9.633, 8.546], [9.469, 2.91, 8.273], [6.879, 0.944, 12.302], [4.723, 3.605, 8.873], [5.89, 5.342, 10.675], [5.029, 0.794, 9.465], [10.488, 4.592, 6.568], [1.016, 7.548, 5.158], [9.975, 3.81, 9.574], [3.54, 8.05, 5.786], [9.413, 3.357, 6.712], [5.375, 4.883, 12.154], [6.306, 3.635, 12.682], [0.295, 0.471, 7.77], [10.319, 2.71, 10.717], [10.304, 8.426, 5.826], [5.604, 5.976, 13.326], [1.853, 0.997, 5.731], [1.145, 7.793, 12.954], [6.731, 10.438, 14.789], [2.84, 10.079, 13.441], [4.5, 9.934, 13.392], [0.405, 2.87, 12.221], [9.912, 2.078, 5.844], [6.963, 6.157, 5.788], [6.709, 2.889, 10.284], [0.794, 4.634, 9.041], [3.625, 4.202, 5.89], [1.872, 6.428, 7.289], [1.844, 7.749, 11.479], [7.713, 8.421, 9.168], [3.62, 9.078, 9.981], [6.096, 4.227, 9.493], [4.913, 4.761, 15.232], [3.558, 1.579, 7.658], [3.666, 2.724, 5.2], [8.727, 7.375, 14.658], [4.943, 9.67, 9.26], [2.328, 10.286, 11.888], [4.324, 0.111, 5.584], [2.386, 6.914, 5.805], [5.187, 4.408, 6.257], [7.48, 7.823, 7.691], [8.67, 7.714, 13.064], [4.714, 9.126, 6.129], [2.556, 3.998, 7.113], [10.127, 8.364, 12.735], [6.201, 2.294, 11.751], [3.305, 2.858, 11.572], [0.297, 4.489, 12.454], [6.7, 4.818, 6.634], [1.29, 4.928, 7.525], [8.954, 4.93, 10.212], [8.816, 9.624, 9.104], [6.64, 4.783, 23.714], [1.39, 7.537, 21.954], [3.349, 2.382, 18.467], [1.382, 4.809, 21.763], [10.448, 6.825, 16.568], [10.561, 2.102, 16.197], [6.68, 6.207, 19.81], [4.894, 7.539, 21.942], [4.893, -0.436, 21.757], [6.641, -0.467, 23.71], [5.009, 6.204, 17.819], [3.138, 4.784, 23.708], [10.143, 8.657, 22.252], [8.389, 0.82, 23.347], [3.329, 6.261, 20.018], [8.389, 6.068, 23.344], [1.315, -0.003, 19.602], [4.997, 1.231, 18.046], [3.117, 3.699, 19.995], [4.89, 0.821, 23.341], [4.889, 2.287, 21.952], [4.981, -0.279, 19.527], [8.313, 3.676, 18.155], [10.14, 7.221, 23.779], [2.883, 3.954, 16.986], [8.435, -0.193, 19.625], [6.638, 7.224, 23.766], [4.994, 5.053, 19.672], [4.89, 6.074, 23.336], [8.386, 8.845, 18.172], [6.638, 1.974, 23.776], [8.309, 1.171, 18.01], [1.386, 2.284, 21.951], [10.137, 4.78, 23.714], [8.396, 7.534, 21.954], [10.284, 7.972, 18.241], [10.136, 3.403, 22.244], [10.137, 1.972, 23.772], [6.628, 3.649, 20.128], [9.966, 6.301, 19.622], [8.404, 5.031, 19.609], [3.137, 3.405, 22.244], [10.158, 9.002, 20.136], [3.144, 7.223, 23.765], [1.128, 5.176, 16.19], [10.144, -0.469, 23.723], [10.033, 2.408, 18.155], [3.025, 8.677, 19.991], [3.138, 1.973, 23.771], [3.143, 8.656, 22.24], [8.396, -0.442, 21.766], [4.891, 4.808, 21.759], [0.937, 9.515, 17.957], [1.388, 0.82, 23.343], [3.145, -0.468, 23.708], [2.898, 6.294, 16.189], [2.196, 0.727, 14.409], [6.676, 8.876, 20.12], [6.701, 2.33, 18.51], [6.64, 3.405, 22.246], [8.387, 2.28, 21.952], [1.387, 6.07, 23.343], [10.064, 1.052, 19.781], [5.071, 3.741, 18.116], [8.388, 4.808, 21.762], [1.191, 5.162, 19.707], [1.487, 1.726, 18.353], [6.66, 0.91, 19.937], [1.386, -0.438, 21.762], [10.173, -0.207, 14.96], [6.647, 8.656, 22.241], [6.656, 7.729, 18.414], [10.202, 1.927, 13.322], [1.074, 6.359, 13.703], [3.249, 0.782, 19.822], [8.669, 6.103, 15.881], [9.556, 4.759, 15.555], [4.082, 5.207, 16.683], [1.981, 2.553, 12.374], [8.626, 6.143, 10.8], [2.736, 7.41, 19.545], [4.606, 1.941, 11.87], [1.656, 7.049, 18.773], [5.21, 8.959, 18.03], [0.969, 4.998, 13.51], [8.084, 6.336, 17.566], [7.058, 5.6, 15.236], [7.375, 8.702, 12.829], [6.314, 10.07, 13.328], [2.128, 8.679, 13.891], [5.909, 5.47, 14.572], [10.129, 3.752, 20.125], [8.555, 6.334, 12.167], [0.63, 4.339, 17.957], [1.474, 4.221, 14.499], [0.44, 1.153, 14.787]]}, "run_times": ["melt and quench of 2 cells with the learned potential PET-MAD, 64 runs (168 atoms): 3,073 to 8,856 s each on 4 vCPUs (AMD EPYC, Intel Xeon).", "r²SCAN relaxation, 128 runs (168 atoms): 133 to 904 s each on 16 vCPUs (AMD EPYC, Intel Xeon).", "HSE06 single point, 4 runs (168 atoms): 426 to 1,150 s each on 16 vCPUs (AMD EPYC, Intel Xeon)."]}